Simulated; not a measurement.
{"title": "Diffusion of Ta through ordered Ti₂CN, by Ti vacancies", "series": ["Guests in ordered Ti₂CN, on the Ti site", "Ta in conducting nitrides, on a metal's site"], "method": "Plane-wave PAW DFT in our DFT code, in a neutral periodic cell of the ideal crystal, of fixed size, at 0 K, with no zero-point energy or spin–orbit coupling. The learned potential PET-OMat-S 1.0 proposed starting structures, and gives none of the values. r²SCAN relaxed them with quicker settings: a 2×2×2 k-mesh, a smearing of 0.2 eV, coarser grids, larger cores for a host's late metals, and plane waves that fade out around 390 eV. r²SCAN's energies are single points at those structures, on a 6×6×6 mesh (interpolated from a coarser one) with that cutoff at 510 eV and a search for lower electronic and magnetic states, and are extrapolated from a smearing of 0.1 eV to none. PBEsol, RPBE and optB86b-vdW gave single points on the coarse mesh, with spin only where r²SCAN has moments and with those structures stretched to each one's own lattice, and take r²SCAN's correction for the mesh. Tantalum has 13 valence electrons.", "search": "The potential found 22 forms and tried 71 paths between them. r²SCAN then made 15 relaxations, screened the saddles that could matter by single points, and made 9 climbing-image elastic bands, from bent starts. No saddle's vibrations were calculated. The search allows one vacancy, within 5.4 Å of the guest, and at most one host atom on a wrong site, so it leaves out clusters of vacancies. This is diffusion through the perfect lattice, while in a real film grain boundaries are often much faster.", "definitions": "The migration barrier is the highest saddle of the lowest path found on which the guest can travel without end, over the defect's lowest form. The pair has to travel as a whole, so the vacancy must also get round the guest, or leave it and come back. A binding energy is positive where the two attract. The activation energies are the highest saddle over the lone guest on its site, with and without the cost of making the vacancy, and hold at low temperature while few guests are paired. But where a vacancy costs less than the binding energy, most guests on these sites are paired in equilibrium, so the one with equilibrium vacancies counts from the pair, and equals the migration barrier. Clusters aren't allowed for. A guest that prefers another sort of site has to pay that difference too. A removed host atom joins its own pure element (hexagonal close-packed Ti; diamond; N₂ gas), so energies for different sites aren't for one equilibrium. A relaxation volume is by how much the defect would swell the crystal at a fixed shape (which the bulk modulus also assumes), and directions are on the conventional cell's three axes.", "known_errors": "Against measurements, the main method's activation energies with equilibrium vacancies, taken at a pure element's chemical potential or midway between the two and not at these records' narrower limits, were 51% off on average (2.25 eV, and at worst 101% too high, for Mo in MoSi₂) for 10 cases in TiC, ZrC, NbC, NiAl, MoSi₂, TiSi₂, CoSi₂ and TiN, and 9 were too high. That misses our mark for the values. The other functionals erred alike. The cell's size and the search's limits explain a part. The rest, which wasn't tested, is probably that real samples are off stoichiometry, and diffuse by clusters of defects or along boundaries. So diffusion in a real film may be many decades faster. The barrier wasn't checked apart from the other terms. In tests, a final mesh 1.6 times as dense moved 9 barriers by 0.01 eV on average (0.4% of their size, and 0.03 eV at most), and 21 vacancies' formation energies by 0.03 eV on average (1.4% of their size, and 0.13 eV at most). Cells of twice the size moved 14 barriers by 0.09 eV on average (3.0% of their size, and 0.39 eV at most), and 12 vacancies' formation energies by 0.07 eV on average (2.3% of their size, and 0.29 eV at most). VASP in our DFT code's place moved 7 barriers by 0.01 eV on average (0.3% of their size, and 0.02 eV at most), and 4 vacancies' formation energies by 0.01 eV on average (0.3% of their size, and 0.02 eV at most). The search can miss a lower path or form. Of 53 routes that a test searched again, twice as hard and with other potentials, 4 ended with a saddle or a resting form over 0.1 eV lower, and 2 with one that much higher, by up to 23% of the barrier. Binding energies are less sure in proportion. The denser mesh moved 7 of them by 0.03 eV on average (9% of their size, and 0.06 eV at most), and the larger cells moved 10 by 0.04 eV (10%, and 0.14 eV at most).", "host": {"name": "ordered Ti₂CN", "structure": "rock salt with C and N in the γ-LiFeO₂ order, as a model of the random alloy", "space_group": "I4_1/amd (141)", "r²SCAN lattice constants, Å": [4.272, 4.272, 8.582], "r²SCAN bulk modulus, GPa": 280, "supercell": "128 sites, at least 12.08 Å from their images", "formation energy, eV per atom": {"r²SCAN": -1.54, "PBEsol": -1.47, "RPBE": -1.24, "optB86b-vdW": -1.49}, "r²SCAN mean Bader charges, e": {"Ti": 1.83, "C": -1.9, "N": -1.76}}, "values": {"migration barrier, eV": {"r²SCAN": 4.93, "PBEsol": 4.99, "RPBE": 4.65, "optB86b-vdW": 4.86}, "vacancy's formation energy, eV": {"against pure Ti": {"r²SCAN": 5.65, "PBEsol": 6.03, "RPBE": 5.2, "optB86b-vdW": 5.8}}, "activation energy with equilibrium vacancies, eV": {"against pure Ti": {"r²SCAN": 10.32, "PBEsol": 10.77, "RPBE": 9.62, "optB86b-vdW": 10.41}}, "binding energy of the lowest pair, eV": {"r²SCAN": 0.26, "PBEsol": 0.25, "RPBE": 0.24, "optB86b-vdW": 0.24}, "activation energy at a fixed concentration of vacancies, eV": {"r²SCAN": 4.67, "PBEsol": 4.74, "RPBE": 4.41, "optB86b-vdW": 4.61}, "r²SCAN binding energy of a pair 5.22 Å apart, partly with the quicker settings, eV": 0.03, "the path's highest hop that moves the guest": {"in which": "the guest moves 2.9 Å", "its top over the lowest pair, eV": {"r²SCAN": 4.93, "PBEsol": 4.99, "RPBE": 4.65, "optB86b-vdW": 4.86}}, "directions": "That barrier is for travel along [1 0 0] or any equivalent. A vacancy that goes further than 5.4 Å from the guest wasn't tried, and might open more directions at that barrier.", "migration barrier in all three dimensions (an upper bound), eV": {"r²SCAN": 5.61, "PBEsol": 5.75, "RPBE": 5.29, "optB86b-vdW": 5.58}, "agreement": "r²SCAN, PBEsol, RPBE and optB86b-vdW put the migration barrier from 4.65 to 4.99 eV, a spread of 7% of r²SCAN's value."}, "rates": {"about": "Each is log₁₀ of a rate in s⁻¹, as ν exp(−E/kT) with that functional's energy. ν is 3.9 THz, the frequency in a sine-shaped well of the limiting hop's r²SCAN height, length and mass. That leaves out the entropy and the number of equivalent hops, which can add two or more decades, and an error of 0.1 eV is 0.75 decades at 400 °C.", "one pair's passages over the highest saddle": {"100 °C": {"r²SCAN": -54.0, "PBEsol": -54.8, "RPBE": -50.2, "optB86b-vdW": -53.0}, "400 °C": {"r²SCAN": -24.3, "PBEsol": -24.8, "RPBE": -22.2, "optB86b-vdW": -23.8}, "800 °C": {"r²SCAN": -10.6, "PBEsol": -10.9, "RPBE": -9.2, "optB86b-vdW": -10.2}}}, "the lowest form, in r²SCAN": {"form": "The guest is on a site of Ti, 0.08 Å from its centre. Empty site: Ti (2.9 Å from the guest).", "guest's nearest atoms' distances, Å": {"N": [2.08, 2.18, 2.21], "C": [2.11, 2.13, 2.2]}, "guest's Bader charge, e": 2.19, "guest's Bader volume, Å³": 10.3, "guest's moment, μB": 0.0, "relaxation volume, Å³": 0.7, "atoms around the guest (x y z from it, Å)": "N -2.08 0.15 -0.03; C 0.10 -2.11 -0.02; C 0.05 0.04 2.13; N 0.06 0.04 -2.18; C 0.06 2.20 -0.03; N 2.21 0.05 -0.03; Ti 0.02 -2.10 2.08; Ti -2.09 -0.01 2.12; Ti 0.03 -2.10 -2.12; Ti -2.09 0.00 -2.17; Ti 0.06 2.19 2.10; Ti -2.09 2.23 -0.05; Ti 2.23 -2.11 -0.05; Ti 0.06 2.19 -2.16; Ti 2.20 0.03 2.15; Ti 2.21 2.20 -0.05; Ti 2.21 0.04 -2.21"}, "the highest saddle, in r²SCAN": {"on a hop in which": "the guest moves 2.9 Å", "guest's nearest atoms' distances, Å": {"N": [1.92, 1.92], "C": [2.22, 2.22]}, "guest's Bader charge, e": 2.16, "guest's Bader volume, Å³": 11.5, "guest's moment, μB": 0.0, "relaxation volume, Å³": 6.6, "atoms around the guest (x y z from it, Å)": "N 1.35 -0.29 1.33; N -1.35 -0.29 -1.33; C 0.99 1.73 -0.98; C -0.99 1.73 0.98; Ti 1.19 2.01 1.18; Ti -1.19 2.01 -1.18; C 1.03 -2.33 -1.03; C -1.03 -2.33 1.03; Ti 1.09 -2.45 1.07; Ti -1.09 -2.45 -1.07; C -1.05 -0.27 3.30; C 1.05 -0.27 -3.30; Ti 1.07 -0.28 3.29; Ti -1.07 -0.28 -3.29; Ti 3.29 -0.28 1.10; Ti -3.29 -0.28 -1.10; N 3.32 -0.27 -1.05; N -3.32 -0.27 1.05"}, "path": {"about": "Energies here are r²SCAN's with the quicker settings, over form A, which is the lowest with the final ones. These hops can be repeated without end, and each round advances the guest by 2.14 Å along [1 0 0] on average.", "forms": {"A": {"energy, eV": 0.0, "form": "The guest is on a site of Ti, 0.08 Å from its centre. Empty site: Ti (2.9 Å from the guest)."}, "B": {"energy, eV": 0.04, "form": "The guest is on a site of Ti, 0.08 Å from its centre. Empty site: Ti (2.9 Å from the guest)."}, "C": {"energy, eV": 0.01, "form": "The guest is on a site of Ti, 0.08 Å from its centre. Empty site: Ti (3.0 Å from the guest)."}}, "hops": [{"from": "A", "to": "B", "in which": "an atom of Ti moves 2.93 Å", "top, eV": 4.55}, {"from": "B", "to": "A", "in which": "an atom of Ti moves 2.93 Å", "top, eV": 4.55}, {"from": "A", "to": "C", "in which": "an atom of Ti moves 2.95 Å", "top, eV": 4.59}, {"from": "C", "to": "C", "in which": "the guest moves 2.9 Å", "top, eV": 4.88}, {"from": "C", "to": "A", "in which": "an atom of Ti moves 2.95 Å", "top, eV": 4.59}]}, "run_times": ["r²SCAN relaxation of the perfect supercell, in our DFT code (128 atoms): 63 s on 16 vCPUs (AMD EPYC).", "r²SCAN single points at the full cutoff, on the fine mesh with a search for lower electronic states, and on the coarse mesh, in our DFT code, 8 runs (127 to 128 atoms): 886 to 2,583 s each on 16 vCPUs (AMD EPYC, Intel Xeon).", "single points in PBEsol, RPBE, optB86b-vdW, in our DFT code, 4 runs (127 to 128 atoms): 143 to 1,276 s each on 8 vCPUs (AMD EPYC).", "relaxations of a reference crystal or molecule in each functional, in our DFT code, 10 runs (1 to 8 atoms): 5 to 119 s each on 8 vCPUs (AMD EPYC).", "a search for forms and paths with the learned potential PET-OMat-S 1.0, which only proposes structures (127 atoms): 821 s on 8 vCPUs (AMD EPYC).", "a stretch of the search for the lowest path, which is many r²SCAN relaxations and elastic bands, in our DFT code, 3 runs (127 atoms): 2,082 to 3,231 s each on 16 vCPUs (Intel Xeon).", "a search for single sites' forms with the learned potential PET-OMat-S 1.0, which only proposes structures, 2 runs (127 to 128 atoms): 42 to 212 s each on 4 vCPUs (Intel Xeon).", "r²SCAN relaxations of one site, in our DFT code, 2 runs (127 to 128 atoms): 153 to 420 s each on 8 vCPUs (AMD EPYC)."]}